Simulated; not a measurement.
{"material": "amorphous B₀.₆Al₀.₄O₁.₅ on SiGe", "family": "amorphous insulators on silicon, germanium and other cubic channels", "design": {"channel": "SiGe", "host": "B", "guest": "Al", "share": 0.4, "nitrogen": 0}, "what": "one cell of amorphous B₀.₆Al₀.₄O₁.₅", "formula": "Al20B30O75", "method": "Quenched from the melt with the learned potential PET-MAD, which also gave the vibrations, and relaxed with its cell in r²SCAN (our DFT code). The gap with vibrations is from one snapshot, so its difference from the gap at rest is noisy. A gap is at Γ. It passes over one filled level for every 20 anions, and up to as many empty ones that are spread over fewer than ten atoms. The optical permittivity is from r²SCAN in VASP.", "check_against_measurements": {"summary": "This method failed its check, against internal photoemission from one group on 12 channels and photoemission from seven groups on silicon. Between channels, a change in the insulator's conduction edge over the channel's valence edge was 0.68 eV off (root mean square), where 0.5 was allowed and predicting no change gives 0.70. A change of insulator was 0.69 eV off for electrons, against 0.64, and 0.87 for holes, against 0.92. Without silica, both were about twice as far off as predicting no change. Against internal photoemission, the conduction edges of insulators other than silica lay 0.5 eV too low on silicon, on average, and 0.5 eV too high on germanium. Barriers for holes were 0.7 eV too high on average, and Al₂O₃'s and HfO₂'s on silicon 0.9 to 2.3 eV too high. Nine of the alloy channels weren't compared, SiGe among them. The channel's gap, which the barrier for electrons subtracts, is unchecked, as are the density, the permittivity and the bonds.", "properties": {}}, "caveats": ["By our own rule, a cell is partly crystallised if its cations' strongest Bragg peak is over half a perfect crystal's. Glassy ones have 0.15 to 0.4 of it, and some lie between.", "The hybrid's gaps of these glasses can miss those of real films by about 2 eV either way. Silica's is 9.9 eV against a measured 8.9 (Afanas'ev and Stesmans, 2000)."], "quench_ps": 14.7, "partly_crystallised": false, "density_g_cm3": 2.116, "optical_permittivity_zz": 2.238, "gap_ev": {"r2scan": 5.26, "hse06": 6.422, "dielectric_dependent_pbe0": 9.221, "dielectric_dependent_pbe0_with_vibrations": 8.863}, "cations": {"Al": {"anions_around": 4.3, "median_bond_angstrom": 1.792}, "B": {"anions_around": 3.033, "median_bond_angstrom": 1.364}}, "largest_force_left_ev_angstrom": 0.039, "structure_from_learned_potential": {"lattice_angstrom": [[11.703, 0.0, 0.0], [0.0, 11.703, 0.0], [0.0, 0.0, 11.703]], "sites_fractional": [["Al", 0.0536, 0.0686, 0.2625], ["O", 0.7062, 0.5994, 0.3231], ["O", 0.9777, 0.5386, 0.5939], ["O", 0.5673, 0.9533, 0.0056], ["B", 0.5584, 0.8382, 0.6302], ["O", 0.9256, 0.1647, 0.2332], ["O", 0.2618, 0.7311, 0.735], ["Al", 0.5793, 0.5873, 0.0495], ["O", 0.9983, 0.3235, 0.7342], ["B", 0.3434, 0.3159, 0.5118], ["B", 0.9962, 0.7105, 0.3544], ["O", 0.1142, 0.0188, 0.6489], ["O", 0.3655, 0.4294, 0.1968], ["Al", 0.4502, 0.8051, 0.4045], ["O", 0.3094, 0.9694, 0.6559], ["B", 0.8413, 0.1593, 0.3196], ["O", 0.2062, 0.62, 0.574], ["O", 0.6901, 0.0918, 0.862], ["O", 0.5879, 0.509, 0.1852], ["O", 0.1029, 0.9518, 0.838], ["O", 0.5583, 0.264, 0.2421], ["B", 0.2949, 0.3866, 0.1195], ["O", 0.2368, 0.4561, 0.0414], ["B", 0.2884, 0.3001, 0.8277], ["O", 0.525, 0.8589, 0.5254], ["Al", 0.8465, 0.0807, 0.8227], ["O", 0.9178, 0.4, 0.4545], ["O", 0.5964, 0.7304, 0.1047], ["B", 0.3281, 0.8547, 0.0828], ["O", 0.1483, 0.9549, 0.318], ["Al", 0.7168, 0.5745, 0.6376], ["B", 0.7988, 0.6302, 0.3872], ["O", 0.5067, 0.123, 0.675], ["Al", 0.9484, 0.2983, 0.1566], ["Al", 0.7596, 0.8261, 0.7679], ["O", 0.4523, 0.5689, 0.9848], ["B", 0.4973, 0.6416, 0.6488], ["B", 0.9056, 0.4572, 0.5551], ["O", 0.2713, 0.0708, 0.428], ["O", 0.9959, 0.9535, 0.1777], ["B", 0.9812, 0.159, 0.4786], ["B", 0.8755, 0.3916, 0.9595], ["B", 0.2031, 0.9456, 0.621], ["O", 0.8682, 0.0799, 0.9769], ["O", 0.8014, 0.4405, 0.6151], ["Al", 0.7472, 0.3406, 0.7196], ["O", 0.3628, 0.9234, 0.9916], ["Al", 0.1104, 0.4042, 0.9711], ["O", 0.695, 0.5412, 0.9711], ["B", 0.2823, 0.652, 0.6518], ["O", 0.0714, 0.7314, 0.2734], ["O", 0.8448, 0.9448, 0.7646], ["O", 0.4127, 0.6648, 0.4259], ["O", 0.4399, 0.2686, 0.5548], ["B", 0.078, 0.7951, 0.5606], ["O", 0.8945, 0.6577, 0.3276], ["B", 0.5134, 0.7795, 0.183], ["O", 0.6976, 0.7809, 0.891], ["Al", 0.1793, 0.4815, 0.5291], ["O", 0.633, 0.909, 0.6931], ["O", 0.7946, 0.6345, 0.5028], ["O", 0.5461, 0.8045, 0.2875], ["Al", 0.6653, 0.834, 0.0192], ["O", 0.1337, 0.7552, 0.892], ["Al", 0.1124, 0.8539, 0.2061], ["O", 0.5708, 0.5756, 0.5819], ["B", 0.6176, 0.5353, 0.2977], ["Al", 0.4982, 0.3936, 0.2417], ["O", 0.3373, 0.4328, 0.4922], ["O", 0.0084, 0.7436, 0.4699], ["O", 0.6667, 0.5016, 0.7664], ["O", 0.9743, 0.4496, 0.9428], ["O", 0.1669, 0.3352, 0.8442], ["O", 0.6652, 0.1542, 0.113], ["O", 0.2241, 0.579, 0.861], ["O", 0.0808, 0.2901, 0.0743], ["O", 0.1546, 0.1333, 0.1787], ["O", 0.3366, 0.8918, 0.3638], ["O", 0.7658, 0.926, 0.0789], ["O", 0.5444, 0.4723, 0.3702], ["O", 0.8816, 0.1263, 0.4255], ["B", 0.0691, 0.0257, 0.7556], ["B", 0.7123, 0.49, 0.8726], ["O", 0.3902, 0.5962, 0.6488], ["B", 0.4638, 0.9594, 0.9515], ["B", 0.0044, 0.4194, 0.3722], ["B", 0.2051, 0.6902, 0.8303], ["O", 0.0823, 0.1496, 0.4081], ["O", 0.9776, 0.3916, 0.2637], ["O", 0.2802, 0.2705, 0.109], ["B", 0.1091, 0.3538, 0.7345], ["B", 0.5251, 0.2337, 0.6297], ["O", 0.1071, 0.46, 0.403], ["O", 0.2993, 0.1951, 0.783], ["O", 0.9837, 0.8541, 0.9711], ["O", 0.174, 0.8587, 0.5455], ["O", 0.8325, 0.2106, 0.7247], ["O", 0.9965, 0.1178, 0.7771], ["O", 0.217, 0.8524, 0.1059], ["O", 0.4628, 0.0093, 0.8425], ["O", 0.1727, 0.3964, 0.6524], ["Al", 0.595, 0.0353, 0.7658], ["Al", 0.3692, 0.0754, 0.7371], ["O", 0.7971, 0.6969, 0.6931], ["O", 0.7315, 0.1852, 0.3047], ["B", 0.9556, 0.2147, 0.6984], ["O", 0.8493, 0.3317, 0.053], ["Al", 0.7129, 0.0608, 0.0132], ["O", 0.2431, 0.2603, 0.4816], ["Al", 0.9125, 0.9536, 0.0506], ["Al", 0.9209, 0.6797, 0.5985], ["B", 0.2017, 0.1598, 0.4426], ["Al", 0.452, 0.5378, 0.4793], ["O", 0.3667, 0.3748, 0.8605], ["O", 0.0214, 0.7757, 0.658], ["O", 0.7912, 0.3951, 0.8678], ["O", 0.5307, 0.7411, 0.6943], ["O", 0.617, 0.2922, 0.6602], ["Al", 0.3367, 0.5081, 0.9265], ["O", 0.4057, 0.7901, 0.1405], ["B", 0.1729, 0.2267, 0.1203], ["O", 0.9918, 0.1942, 0.5836], ["B", 0.6513, 0.2005, 0.2155], ["B", 0.0719, 0.8538, 0.898], ["B", 0.2541, 0.9666, 0.3714]]}, "structure_after_r2scan": {"lattice_angstrom": [[11.678, 0.079, -0.274], [0.079, 11.791, -0.095], [-0.274, -0.095, 11.772]], "sites_fractional": [["Al", 0.0576, 0.0732, 0.2673], ["O", 0.7105, 0.6071, 0.3053], ["O", 0.9711, 0.5344, 0.5941], ["O", 0.5713, 0.9445, 0.0058], ["B", 0.5635, 0.8402, 0.6226], ["O", 0.9262, 0.1662, 0.2351], ["O", 0.2672, 0.7317, 0.729], ["Al", 0.5797, 0.5826, 0.042], ["O", 0.9874, 0.3191, 0.7271], ["B", 0.3505, 0.3203, 0.5082], ["B", 0.9969, 0.7172, 0.3529], ["O", 0.1129, 0.999, 0.6806], ["O", 0.3678, 0.4332, 0.1872], ["Al", 0.4604, 0.8078, 0.3943], ["O", 0.3099, 0.9723, 0.6539], ["B", 0.8447, 0.165, 0.3196], ["O", 0.1972, 0.6163, 0.5743], ["O", 0.6951, 0.0845, 0.868], ["O", 0.5903, 0.505, 0.1737], ["O", 0.0974, 0.9664, 0.8786], ["O", 0.5583, 0.2647, 0.2273], ["B", 0.2933, 0.3873, 0.1131], ["O", 0.2305, 0.4529, 0.0323], ["B", 0.2805, 0.2932, 0.83], ["O", 0.543, 0.8594, 0.5144], ["Al", 0.8497, 0.0752, 0.8299], ["O", 0.9027, 0.3932, 0.4574], ["O", 0.5987, 0.726, 0.0968], ["B", 0.3297, 0.8609, 0.0837], ["O", 0.156, 0.962, 0.3245], ["Al", 0.7132, 0.579, 0.6374], ["B", 0.8015, 0.6347, 0.3762], ["O", 0.509, 0.1243, 0.6915], ["Al", 0.9391, 0.2959, 0.1545], ["Al", 0.7643, 0.8258, 0.7681], ["O", 0.451, 0.5621, 0.9767], ["B", 0.4947, 0.6476, 0.6362], ["B", 0.8916, 0.4528, 0.5552], ["O", 0.2794, 0.0812, 0.4337], ["O", 0.0026, 0.9573, 0.1816], ["B", 0.9863, 0.1547, 0.4833], ["B", 0.8667, 0.3867, 0.9515], ["B", 0.2011, 0.9406, 0.6329], ["O", 0.8756, 0.071, 0.9837], ["O", 0.7938, 0.4409, 0.6183], ["Al", 0.7504, 0.3282, 0.7141], ["O", 0.3633, 0.9342, 0.9993], ["Al", 0.1015, 0.3919, 0.9716], ["O", 0.6982, 0.5366, 0.9719], ["B", 0.282, 0.6504, 0.6461], ["O", 0.0743, 0.7414, 0.2796], ["O", 0.8531, 0.9397, 0.7726], ["O", 0.4211, 0.6696, 0.412], ["O", 0.4191, 0.2584, 0.5827], ["B", 0.0757, 0.7939, 0.5643], ["O", 0.8955, 0.666, 0.3202], ["B", 0.5168, 0.7773, 0.1725], ["O", 0.7053, 0.7785, 0.8871], ["Al", 0.1187, 0.4966, 0.5516], ["O", 0.6358, 0.9084, 0.695], ["O", 0.7982, 0.63, 0.4915], ["O", 0.5502, 0.8077, 0.2766], ["Al", 0.6711, 0.8262, 0.0158], ["O", 0.1579, 0.7699, 0.8911], ["Al", 0.1208, 0.8592, 0.2137], ["O", 0.5716, 0.5832, 0.5727], ["B", 0.6244, 0.5378, 0.2838], ["Al", 0.5021, 0.3956, 0.2352], ["O", 0.3768, 0.4209, 0.4681], ["O", 0.0055, 0.7435, 0.4709], ["O", 0.6631, 0.532, 0.7673], ["O", 0.9662, 0.4415, 0.9375], ["O", 0.1574, 0.3286, 0.8437], ["O", 0.6709, 0.1447, 0.1146], ["O", 0.2256, 0.5843, 0.8507], ["O", 0.0745, 0.2902, 0.0811], ["O", 0.1584, 0.1449, 0.1964], ["O", 0.3465, 0.9012, 0.3677], ["O", 0.7748, 0.9165, 0.0772], ["O", 0.5587, 0.4786, 0.3582], ["O", 0.8845, 0.13, 0.4255], ["B", 0.072, 0.0243, 0.7825], ["B", 0.708, 0.4977, 0.8668], ["O", 0.3899, 0.599, 0.6343], ["B", 0.4643, 0.9579, 0.9552], ["B", 0.9855, 0.4168, 0.3738], ["B", 0.2145, 0.6962, 0.8249], ["O", 0.0847, 0.1526, 0.4149], ["O", 0.9546, 0.3901, 0.2655], ["O", 0.2763, 0.2718, 0.1083], ["B", 0.0983, 0.3505, 0.7345], ["B", 0.5183, 0.2338, 0.6442], ["O", 0.0851, 0.4629, 0.4104], ["O", 0.2908, 0.1868, 0.7911], ["O", 0.9967, 0.8372, 0.9846], ["O", 0.1675, 0.8604, 0.5502], ["O", 0.8308, 0.1979, 0.7215], ["O", 0.9988, 0.1196, 0.7903], ["O", 0.2213, 0.8639, 0.114], ["O", 0.4619, 0.0036, 0.8458], ["O", 0.1578, 0.398, 0.6558], ["Al", 0.5941, 0.0279, 0.7749], ["Al", 0.3696, 0.0762, 0.7397], ["O", 0.7962, 0.7028, 0.6818], ["O", 0.7352, 0.1967, 0.3029], ["B", 0.9551, 0.203, 0.7016], ["O", 0.8428, 0.3262, 0.0424], ["Al", 0.7211, 0.0523, 0.0174], ["O", 0.2435, 0.2738, 0.4738], ["Al", 0.9211, 0.9433, 0.0523], ["Al", 0.916, 0.6831, 0.5914], ["B", 0.2069, 0.1697, 0.4443], ["Al", 0.4603, 0.5408, 0.4609], ["O", 0.3578, 0.3701, 0.8591], ["O", 0.0226, 0.7689, 0.659], ["O", 0.7799, 0.3942, 0.8566], ["O", 0.5234, 0.7486, 0.682], ["O", 0.6114, 0.296, 0.6663], ["Al", 0.33, 0.5049, 0.9214], ["O", 0.4076, 0.7843, 0.1276], ["B", 0.1711, 0.2305, 0.1297], ["O", 0.9981, 0.1737, 0.5929], ["B", 0.6535, 0.2013, 0.2109], ["B", 0.0837, 0.8553, 0.9162], ["B", 0.2642, 0.9767, 0.3774]]}, "run_times": ["r²SCAN and HSE06 on the channel's crystal in our DFT code (8 atoms): 40 s on 16 vCPUs (AMD EPYC).", "melt, quench and vibrations of the glass with PET-MAD, 6 runs (125 atoms): 2,730 to 4,845 s each on 4 vCPUs (AMD EPYC).", "r²SCAN relaxation of the glass in our DFT code, 6 runs (125 atoms): 120 to 436 s each on 16 vCPUs (AMD EPYC, Intel Xeon).", "levels of the glass in our DFT code, once with HSE06 and twice with dielectric-dependent PBE0, 6 runs (125 atoms): 251 to 324 s each on 16 vCPUs (AMD EPYC, Intel Xeon).", "melt and quench of the insulator on the channel with PET-MAD, 10 runs (254 atoms): 1,006 to 1,495 s each on 16 vCPUs (AMD EPYC).", "r²SCAN relaxation of the stack in our DFT code, 10 runs (254 atoms): 217 to 470 s each on 16 vCPUs (AMD EPYC, Intel Xeon)."]}